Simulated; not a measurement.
{"formula": "Cs2KGeBr5", "space_group": "Cmc2_1", "property": "Bader charges", "method": {"name": "r²SCAN+rVV10, with Bader's analysis of the density", "program": "our DFT code", "known_error": "In our tests on over 100 crystals, our DFT code's and VASP's mean charges of an element differed by 0.01 e in the median, and by about 0.3 e at most, in perchlorates, where our DFT code's match a calculation with all the electrons."}, "notes": ["Sites are numbered by element in the order of the structure's list, and are given only where an element's atoms differ by 0.05 e or more.", "A Bader charge is not an oxidation state: in a salt it's usually smaller, and in an alloy it also counts how the atoms share the space.", "Our own script averages the atoms' charges, and gives any maximum of the density on a bond between two like atoms of a non-metal or metalloid to those atoms.", "The remaining notes are on the crystal's structure and ground state.", "The gap of a halide in r²SCAN+rVV10 is typically 25 to 35% too narrow, by our tests."], "values": {"mean_charges_e": {"Cs": 0.84, "K": 0.85, "Ge": 0.98, "Br": -0.7}, "charges_of_unlike_sites_e": {"Br1": -0.63, "Br2": -0.83, "Br3": -0.69, "Br4": -0.76, "Br5": -0.59}, "mean_basin_volumes_Å3": {"Cs": 38.6, "K": 23.1, "Ge": 20.4, "Br": 41.7}}, "structure": {"cell": {"a": 5.444, "b": 18.843, "c": 12.884}, "sites": [["Cs", "4a", 0, 0.1082, 0], ["Cs", "4a", 0, 0.1372, 0.3699], ["K", "4a", 0, 0.2106, 0.6751], ["Ge", "4a", 0, 0.4634, 0.244], ["Br", "4a", 0, 0.0362, 0.7151], ["Br", "4a", 0, 0.2941, 0.0273], ["Br", "4a", 0, 0.3304, 0.3235], ["Br", "4a", 0, 0.3808, 0.6828], ["Br", "4a", 0, 0.4892, 0.9251]], "relaxed_in": "r²SCAN+rVV10", "starting_structure": "a calculated one from the Alexandria database"}, "ground_state": {"method": "r²SCAN+rVV10", "program": "our DFT code", "energy_above_hull_meV_per_atom": 41, "magnetic_order": "none"}, "run_times": {"this_property": ["Our DFT code, r²SCAN+rVV10 single point with Bader charges (18 atoms, 81 k-points): 36 s on 16 vCPUs (Intel Xeon)."]}}